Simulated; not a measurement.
{"formula": "La2PdO2", "space_group": "I4/mmm", "property": "point defect", "of": {"defect": "O vacancy"}, "method": {"name": "r²SCAN supercell at one k-point, searched from several starting structures in PBEsol, corrected for its size, and set against HSE06's band edges", "program": "VASP 6.6.1, with our DFT code for the band edges and the permittivity, and pydefect 0.10.1 for the correction", "known_error": "Seven anion vacancies' levels were 0.6 eV from measured ones on average; formation energies were 0.5 eV off for Schottky and Frenkel pairs, nearly all in halides, and a like calculation of neutral oxygen vacancies was 0.8 eV off."}, "notes": ["Charges from +2 to −2 were calculated, in a supercell of 60 atoms whose images lie 11.3 Å apart. There, at one mean-value k-point, away from Γ, VASP relaxed eleven defect structures with PBEsol, and then, with r²SCAN, the best at each charge that the defect held. A relaxation stops, often at its first step in the second functional, once it is predicted to gain under 4 meV more in the first or 8 meV in the second, and that gain is counted. One that runs out of steps may have up to 50 meV left. The size correction (after Kumagai and Oba) uses a static permittivity of 20 to 48 by axis."], "caution": "Some of these results are doubtful; see the notes after them.", "structure": {"cell": {"a": 4, "c": 12.913}, "sites": [["La", "4e", 0, 0, 0.3471], ["Pd", "2a", 0, 0, 0], ["O", "4d", 0, 0.5, 0.25]], "relaxed_in": "r²SCAN", "starting_structure": "a calculated one from the Alexandria database"}, "values": {"stable_charges": null, "transition_levels": null, "formation_energy_with_fermi_level_at_valence_band_top_eV": null, "formation_energy_with_fermi_level_in_mid_gap_eV": null}, "ground_state": {"method": "r²SCAN", "program": "our DFT code", "energy_above_hull_meV_per_atom": 89, "magnetic_order": "none"}, "notes_on_the_results": {"notes": ["The band edges are HSE06's, by our DFT code, 0.3 eV apart. Aligned by the mean electrostatic potential, HSE06's valence-band top lies 0.16 eV above r²SCAN's, and its conduction-band bottom 0.04 eV below r²SCAN's, whose gap is 0.50 eV with the supercell's settings. Unless it is said below, a deep level stays put while those edges move, so its depth changes by that edge's shift.", "The defect's levels aren't settled, since the perfect crystal itself gains by the distortion that the defect sets off.", "What follows is what came out all the same, and none of it is settled. Started from the distortion around one of the defect's states, the perfect supercell falls by 0.48 eV in PBEsol, and each state's energy may hold a gain of that kind. As the Fermi level rises through the gap, the defect's charge goes from +2 to 0. (+2/0) isn't settled: at a charge of +1, its electron might trap itself in so polar a crystal, and no distortion that would trap it was calculated. The charge of 0 may not be stable at all, since the state at a charge of +1 may lie lower. At a charge of 0 the electron has a wide orbital made of the band's own states, so that electron's energy is counted from the conduction-band bottom, and moves with it from r²SCAN to HSE06.", "At a charge of 0, its 4 nearest La (at first 2.36 Å away) move about 0.1 Å outwards, and its 4 nearest O (at first 2.83 Å away) move about 0.1 Å inwards. At a charge of +2, its 4 nearest La (at first 2.36 Å away) move about 0.2 Å outwards, and its 4 nearest O (at first 2.83 Å away) move about 0.15 Å inwards.", "Formation energy, not settled: −0.03 eV with the Fermi level in mid-gap (−0.33 eV at the valence-band top and 0.08 eV at the conduction-band bottom), under the conditions of growth that favour the defect most, with a chemical potential, counted from the element at 0 K, of −5.67 eV for O, in equilibrium with solid La₂O₃ from the Materials Project, solid La₃Pd₅ (structure by analogy) and solid LaPd from the Materials Project. Where the energy is below zero, the defect would form until it had moved the Fermi level. These energies put the crystal 89 meV per atom above its competing phases of other formulas, so it is taken as level with them, which narrows the chemical potentials' range or fixes them.", "Much of the conduction-band bottom lies on La, whose 4f levels r²SCAN misplaces, so the defect's levels are less sure than usual. This method has missed carriers that trap themselves on low-spin Co in its oxides, so it may miss one on Pd here, and a level near a band edge may in truth be deeper.", "These further numbers aren't settled. A state at a charge of +1 isn't counted, since a carrier might trap itself more deeply. If it is counted, then by r²SCAN's own states, at +2, +1 and 0, (+2/+1) lies 0.02 eV above the valence-band top. A carrier in a wide orbital is counted from its band edge there, and moves with it from r²SCAN to HSE06. The energy of so spread an electron depends on the cell. At its one k-point, the perfect crystal's lowest empty level lies 0.13 eV above the conduction-band bottom. The formation energy in mid-gap is then −0.16 eV, under the conditions of growth that favour the defect most.", "The remaining notes are on the crystal's structure and ground state.", "In our tests on compounds of Rh, Ir, Pd, Pt or Au with oxygen or a halogen, so narrow a gap in r²SCAN was typically 45 to 65% narrower than HSE06's, which may itself be too wide."]}, "run_times": {"this_property": ["Our DFT code, r²SCAN single point (5 atoms, 100 k-points): 4 s on 4 vCPUs (Intel Xeon).", "Our DFT code, HSE06 single point with band energies (5 atoms, 147 k-points, bands at 5 k-points): 43 s on 16 vCPUs (Intel Xeon).", "Our DFT code, HSE06 single point (5 atoms, 147 k-points): 20 s on 16 vCPUs (Intel Xeon).", "Our DFT code, r²SCAN single point with band energies (5 atoms, 243 k-points, bands at 4 k-points): 5 s on 4 vCPUs (Intel Xeon).", "Our DFT code, r²SCAN DFPT Γ-point phonons, permittivity and Born charges with their ground state (5 atoms, 400 k-points, further k-points of its own for the field's response): 36 s on 16 vCPUs (Intel Xeon).", "pydefect, finite-size charge corrections, 11 runs: 1 to 3 s each on 4 vCPUs (AMD EPYC), summing to 28 s.", "Its runs, timed or not, include those on the perfect crystal, and any on an element, but not those behind its hull of competing phases."]}}